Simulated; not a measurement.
{"step": "SiC* → C* + Si*", "face": "Al₃Ta(110)", "about": "Part of a survey of atoms and small clusters of C, B, Si and P, some with N or O, which a precursor or co-reactant might leave in the thermal atomic layer deposition of Al3Ta on itself. The slab was cut from the crystal at rev-vdW-DF2's lattice (a = 3.846, c = 8.550 Å), and is 8.1 Å thick, with its lowest 57% of atoms held and Al outermost. In rev-vdW-DF2 it had the lowest surface energy of 23 endings of 9 low-index faces that aren't polar, each in its smallest cell, at chemical potentials midway between those of the film's equilibria with its two neighbouring solids. In rev-vdW-DF2's tests of this slab with Cl, CO and an adatom, a finer k-mesh than the energies' moved an energy of adsorption by up to 0.01 eV (0.7%), a wider cell (where the site was the same) by 0.01 eV (0.6%), and more held layers by 0.04 eV (2.3%), where the percentages are of those energies' mean size.", "method": "Plane-wave PAW DFT in our DFT code. rev-vdW-DF2 made the structures and vibrations, from starts that learned potentials proposed, and r²SCAN+rVV10, optB88-vdW and RPBE are single points on those structures. optB88-vdW is close kin to rev-vdW-DF2, so their agreement shows little, and RPBE has no dispersion, so it binds large fragments too weakly. A star marks what is adsorbed. Each fragment is alone in its cell on a clean face, where a film that grows is crowded and rough. Energies are electronic, with no zero-point energy unless they say so. The slab is Al66Ta18, with its lowest 48 atoms held, in a cell of 1.40 nm² by 22.5 Å, with a dipole correction. Its k-mesh is 2×2 shifted for structures and 3×3 for energies, which are extrapolated from a Gaussian smearing of 0.2 eV. Each energy had a search for lower electronic states. rev-vdW-DF2's also tested for a magnet, and the other methods have spin only where it found one. Wavenumbers are with the slab held still, so by the reduced mass the stretch of a bond to one of its atoms is too low, by up to about half where that atom is much the lighter. Reactants and products are each at their lowest found, and apart, from runs that aren't among those timed here. Atoms count as bonded within 1.22 times the sum of their covalent radii plus 0.1 Å, and hollows of different stacking aren't told apart.", "search": "The learned potential PET-MAD began 18 scans and 40 guesses with the bonds half made, and refined the lowest, which it also tried at 24 other places. Another learned potential climbed from 32 copies of the lowest tops. DFT tried 1 of the lowest paths, and a lower one may exist. Moves between sites and conformers are taken to be faster than the step. One calculator jumped between all these structures, which is the likely cause of any warning on its trajectory's energy.", "known_errors": ["Against 15 barriers of small molecules on Ru, Rh, Ir and NiAl, derived from measurements (three are those of functionals that match molecular beams, one of them RPBE), the mean absolute error was 0.41 eV (46% of the mean size) in rev-vdW-DF2, 0.50 (55%) in r²SCAN+rVV10, 0.35 (39%) in optB88-vdW and 0.16 (18%) in RPBE. On average rev-vdW-DF2 put the 7 from the gas 0.56 eV (77%) too low, the 5 splittings on the surface 0.29 eV (31%) too low and the 3 recombinations 0.28 eV (22%) too high. In rev-vdW-DF2, 29 differences between them of over 0.2 eV (0.87 on average) were 58% off, and 86% had the right sign. So rev-vdW-DF2 missed our pass mark (0.2 eV and 25%, with differences under 50% off and 85% right in sign). RPBE met it. Trends between faces are barely tested. No measured case had a halogen, a precursor or a large ligand, or was on Mo or a silicide.", "No measured case had B, Si, P, a bare cluster or a C–C scission, and the error in an energy of formation grows with each atom.", "A random 162 steps were searched again on PET-MAD alone, about three times as hard and from another seed. In rev-vdW-DF2 its top was over 0.1 eV lower (about 14% of a typical barrier) in 24, and that much higher in 11. Only 10 of the lower ones were converged saddles that lead to the products, and those were at most 0.5 eV lower.", "As a test of the program alone, VASP made r²SCAN+rVV10 single points on the same structures for 1099 steps of smaller fragments without spin. Its barriers differed from our DFT code's by a mean 0.004 eV (0.6% of their mean size), and by at most 0.03."], "outcome": "The top is a saddle that was converged on DFT's forces, with a negative curvature along its mode. DFT relaxations from its two sides gave the structures before and after it. Those could stop at 0.05 eV/Å, so either may be a shelf and no true minimum.", "top_above_the_reactants_eV": {"rev-vdW-DF2": 1.29, "r²SCAN+rVV10": 1.37, "optB88-vdW": 1.3, "RPBE": 1.29, "range": "0.08 eV, 6% of their mean size (0.08 eV without RPBE)"}, "reaction_energy_eV": {"rev-vdW-DF2": 1.28, "r²SCAN+rVV10": 1.32, "optB88-vdW": 1.32, "RPBE": 1.28, "range": "0.04 eV, 3% of their mean size (0.04 eV without RPBE)", "signs": "agree"}, "rates": {"about": "By transition-state theory, at kT/h over the highest in free energy of the top and the two sides, with no tunnelling, diffusion or count of equivalent paths. Where two fragments meet, a constant is per site, and is to be multiplied by both coverages. The adsorbate's atoms vibrate harmonically on a rigid slab, with imaginary modes and those under 50 cm⁻¹ raised to that, which understates the entropy of what is loosely bound.", "°C": [200, 300, 400], "forward": {"rev-vdW-DF2_zero_point_change_to_the_top_eV": -0.01, "rev-vdW-DF2_prefactor_over_the_top_at_300_°C_per_s": "3.3e+12", "log10_rate_constant_per_s": {"rev-vdW-DF2": [-1.1, 1.3, 3.0], "r²SCAN+rVV10": [-2.0, 0.6, 2.3], "optB88-vdW": [-1.2, 1.2, 2.9], "RPBE": [-1.1, 1.3, 3.0], "range": [0.9, 0.7, 0.7], "range_without_RPBE": [0.9, 0.7, 0.7]}}, "backward": {"rev-vdW-DF2_zero_point_change_to_the_top_eV": 0.0, "rev-vdW-DF2_prefactor_over_the_top_at_300_°C_per_s": "1.4e+12", "log10_rate_constant_per_s": {"rev-vdW-DF2": [12.1, 12.1, 12.1], "r²SCAN+rVV10": [11.6, 11.7, 11.7], "optB88-vdW": [12.4, 12.3, 12.3], "RPBE": [12.0, 12.0, 12.1], "range": [0.8, 0.6, 0.6], "range_without_RPBE": [0.8, 0.6, 0.6]}}}, "in_rev-vdW-DF2": {"apart": {"SiC*": "C to 2 Al and 1 Ta; Si to 2 Al and 1 Ta", "C*": "C to 3 Al and 1 Ta", "Si*": "Si to 5 Al"}, "along_the_path": {"before": {"eV_against_the_top_on_the_structures_mesh": -1.14, "parting_C1–Si2_Å": 1.81, "bonded": "C to 2 Al and 1 Ta; Si to 3 Al and 1 Ta"}, "top": {"eV_against_the_top_on_the_structures_mesh": 0.0, "parting_C1–Si2_Å": 2.94, "bonded": "C to 2 Al and 1 Ta; Si to 5 Al"}, "after": {"eV_against_the_top_on_the_structures_mesh": -0.1, "parting_C1–Si2_Å": 3.61, "bonded": "C to 2 Al and 1 Ta; Si to 5 Al and 1 Ta"}}, "at_the_top": {"bonds_to_the_slab_Å": {"C1–Al(s)": [1.91, 1.92], "C1–Ta(s)": [2.03], "Si2–Al(s)": [2.42, 2.7, 2.75, 2.76, 2.77]}, "bader_charge_e": "not given, as its basins were doubtful", "work_function_eV": {"clean": 4.01, "with_it": 4.22}, "d_band_centre_of_the_bonded_atoms_when_clean_eV": 0.47, "largest_move_of_a_slab_atom_Å": 0.37, "wavenumbers_cm-1": "101i 208 277 460 554 613", "structure_Å": "C1 0.00 0.00 0.67; Si2 2.63 -1.26 1.05; Ta(s) -0.01 -1.12 -1.02; Al(s) -1.55 1.03 0.18; Al(s) 1.50 1.12 0.24; Al(s) 2.74 -1.23 -1.37; Al(s) 1.33 -3.43 0.11; Al(s) 4.09 0.85 0.02; Al(s) 4.08 -3.39 0.05"}}, "run_times": ["a search for a fragment's poses with the learned potential PET-MAD (86 atoms): 101 s on 16 vCPUs (AMD EPYC).", "a search for a step's saddles with the learned potential PET-MAD (86 atoms): 692 s on 16 vCPUs (AMD EPYC).", "rev-vdW-DF2 search for a saddle and its ends in our DFT code, with the learned potential PET-MAD choosing the steps (86 atoms): 320 s on 16 vCPUs (AMD EPYC).", "rev-vdW-DF2 relaxation of a slab in our DFT code (84 atoms): 35 s on 16 vCPUs (AMD EPYC).", "rev-vdW-DF2 single point on a slab in our DFT code, with a search for lower electronic states, 3 runs (84 to 86 atoms): 15 to 285 s each on 16 vCPUs (AMD EPYC, Intel Xeon).", "r²SCAN+rVV10 single point on a slab in our DFT code, with a search for lower electronic states, 2 runs (84 to 86 atoms): 89 to 146 s each on 16 vCPUs (AMD EPYC).", "optB88-vdW single point on a slab in our DFT code, with a search for lower electronic states, 2 runs (84 to 86 atoms): 43 to 52 s each on 16 vCPUs (AMD EPYC).", "RPBE single point on a slab in our DFT code, with a search for lower electronic states, 2 runs (84 to 86 atoms): 25 to 35 s each on 16 vCPUs (AMD EPYC).", "searches for saddles and their ends with a learned potential, and not DFT (86 atoms): 27 s on one shared H100.", "rev-vdW-DF2 force constants of an adsorbate by finite differences in our DFT code (86 atoms): 223 s on 16 vCPUs (Intel Xeon)."]}